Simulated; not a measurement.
{"formula": "BaLuCuFeO5", "space_group": "P4mm", "property": "surface energy and band edges", "of": {"face": "(1 0 2)", "terminations": ["O, with O at 0.57 Å and LuFe at 0.98 Å beneath it as cut", "O, with O at 0.32 Å and O at 0.88 Å beneath it as cut"]}, "method": {"name": "r²SCAN+U (U = 2.5 eV on Fe) on a slab", "program": "dft"}, "notes": ["The slab's two sides differ, so its energy and stress are their means, and any pair of numbers is in the order of the terminations.", "With a U, the d or f electrons at a face may have several states, and no other was sought.", "The slab is bare and stoichiometric. A learned potential (PET-OMat) chose its cut.", "The remaining notes are on the crystal's structure and ground state.", "r²SCAN binds monovalent Cu in oxides too weakly against divalent Cu and the metal, by about 0.1 eV for each Cu atom in our test against measurement. So it makes Cu₂O unstable against CuO and Cu, though the real one is stable.", "r²SCAN+U can choose the wrong magnetic order, or give one to a crystal that really has none."], "caution": "Some of these results are doubtful; see the notes after them.", "values": {"mean_surface_energy_J_per_m2": null, "ionisation_energy_eV": null, "electron_affinity_eV": null}, "structure": {"cell": {"a": 3.834, "c": 7.784}, "sites": [["Ba", "1a", 0, 0, 0], ["Lu", "1a", 0, 0, 0.4647], ["Cu", "1b", 0.5, 0.5, 0.26], ["Fe", "1b", 0.5, 0.5, 0.7043], ["O", "1b", 0.5, 0.5, 0.9424], ["O", "2c", 0.5, 0, 0.2809], ["O", "2c", 0.5, 0, 0.6346]], "relaxed_in": "r²SCAN+U (U = 2.5 eV on Fe)", "starting_structure": "a calculated one from the Materials Project", "slab": {"atoms": 108, "thickness_A": 16.4, "surface_cell": {"a": 7.67, "b": 11.58, "gamma": 70.7}}}, "ground_state": {"method": "r²SCAN+U", "program": "dft", "energy_above_hull_meV_per_atom": 2, "magnetic_order": "antiferromagnetic"}, "notes_on_the_results": {"notes": ["Those differ slightly, which adds to the error of any difference between the runs, and can by itself fail a check.", "As cut, the slab seems to have an electric field inside, from a polar cut or from charge that passes between its sides, and it wasn't relaxed. Another termination of this face needn't have one. Such a field tilts a slab's levels, and makes its energy depend on its thickness. So its figures are unreliable, and none is given as a value.", "The cut breaks 11.9 Ba–O (2.75 to 2.91 Å), 4.8 Cu–O (1.92 to 2.47 Å), 4.8 Lu–O (2.33 to 2.39 Å) and 2.4 Fe–O (1.99 Å) bonds per nm², besides 7.2 Ba–O (3.43 Å) contacts, for the two new faces together.", "The remaining notes are on the crystal's structure and ground state.", "The crystal has moments on Cu, which has no U, and in our tests on such compounds the gap in r²SCAN+U was typically a third of HSE06's."], "on_the_method": {"known_error": "None applies, since it gives no value."}}, "run_times": {"this_property": ["The learned potential PET-OMat, first guess at the structure, which DFT may not use (18 atoms): 13 s on 4 vCPUs (AMD EPYC).", "The learned potential PET-OMat, screening and relaxations of candidate slabs, 8 runs: from 9 s (at most 96 atoms) to 4.1 min (at most 96 atoms, 9 faces) on 16 vCPUs, summing to 15 min.", "r²SCAN+U single point, 21 runs (spin-polarised): from 38 s (18 atoms, 192 k-points) to 22 min (90 atoms, 32 k-points, cell with vacuum) on 16 vCPUs, summing to 2.5 h.", "r²SCAN+U single point, 7 runs (spin-polarised, cell with vacuum): from 7.2 min (144 atoms, 32 k-points) to 65 min (162 atoms, 32 k-points) on 32 vCPUs, summing to 2.7 h.", "r²SCAN+U single point, 3 runs (18 atoms, spin-polarised): from 1.9 min (144 k-points) to 3.2 min (160 k-points) on 4 vCPUs (Intel Xeon), summing to 7.4 min.", "r²SCAN+U single point (90 atoms, 16 k-points, spin-polarised, cell with vacuum): 46 min on 16 vCPUs (Intel Xeon).", "r²SCAN+U single point (90 atoms, 64 k-points, spin-polarised, cell with vacuum): 2.3 h on 32 vCPUs (Intel Xeon).", "r²SCAN+U relaxation in a fixed cell, 2 runs (90 atoms, spin-polarised, cell with vacuum): 12 min (15 k-points, 6 steps) and 14 min (6 k-points, 7 steps) on 16 vCPUs (Intel Xeon).", "r²SCAN+U relaxation in a fixed cell (144 atoms, 15 k-points, spin-polarised, cell with vacuum, 7 steps): 21 min on 32 vCPUs (Intel Xeon).", "HSE06 single point with band energies (18 atoms, 32 k-points, bands at 2 k-points, spin-polarised): 55 s on 16 vCPUs (Intel Xeon).", "r²SCAN+U single point with band energies, 2 runs (18 atoms, bands at 1 k-point, spin-polarised): 9 s (32 k-points) and 19 s (147 k-points) on 4 vCPUs (AMD EPYC).", "HSE06 single point (90 atoms, 6 k-points, spin-polarised, cell with vacuum): 13 min on 32 vCPUs (Intel Xeon).", "Together these used 243 vCPU-hours.", "These runs were for 9 cuts of its faces together."]}}